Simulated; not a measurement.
{"formula": "AgCuFe2O4", "space_group": "P-6m2", "property": "dielectric response", "method": {"name": "r²SCAN+U (U = 2.5 eV on Fe) finite displacements for the vibrations and the Born charges, by forces and Berry phases, and HSE06 perturbation theory for the electronic permittivity, at 0 K, in its magnetic order and averaged over that order's domains", "program": "dft", "known_error": "In our tests of this method on magnetic insulators in which HSE06 gave a value, most of them with a U, the electronic permittivity was typically 5% from the measured one (12 crystals, whose mean errors reached 10%), and the static one typically 7% (15, many measured at room temperature, whose mean errors reached 21%)."}, "notes": ["Perturbation theory here doesn't take r²SCAN with spin, so the electronic permittivity is HSE06's, on the same structure.", "The indices and the reflectance, at normal incidence, hold well below the gap and above the vibrations, and the polarisability is by Clausius and Mossotti's relation. A single permittivity is a mean over directions, and the single index and the reflectance follow from the mean electronic permittivity. The principal indices are listed lowest first, and the birefringence is their spread.", "Tensors have x along a and y in the plane of a and b, and a Born tensor is that of the atom at its site's listed position, with a row for each direction of the field. An element's sites are numbered in the structure's order.", "The listed frequencies are harmonic, at Γ and transverse, with each degenerate set given once. Stability away from Γ wasn't calculated.", "The static permittivity is for a cell that keeps its shape, so it leaves out any part from a piezoelectric strain.", "The remaining notes are on the crystal's structure and ground state.", "r²SCAN binds monovalent Cu in oxides too weakly against divalent Cu and the metal, by about 0.1 eV for each Cu atom in our test against measurement. So it makes Cu₂O unstable against CuO and Cu, though the real one is stable.", "In our tests on oxides, the gap in r²SCAN with a U missed measured ones by 0.5 eV on average, and was about as often too wide as too narrow.", "r²SCAN+U can choose the wrong magnetic order, or give one to a crystal that really has none."], "caution": "Some of these results are doubtful; see the notes after them.", "values": {"static_permittivity": 13.5, "electronic_permittivity": 6.15, "ionic_permittivity": 7.38, "refractive_index": 2.48, "principal_refractive_indices": [2.368, 2.533, 2.533], "birefringence": 0.165, "reflectance_below_the_gap": 0.181, "electronic_polarisability_Å3_per_formula_unit": 14.4, "static_permittivity_tensor": [[16.2, 0, 0], [0, 16.2, 0], [0, 0, 8.19]], "electronic_permittivity_tensor": [[6.42, 0, 0], [0, 6.42, 0], [0, 0, 5.61]], "born_charges_e": [{"site": "Ag", "mean": 1.13, "tensor": [[0.67, 0, 0], [0, 0.67, 0], [0, 0, 2.06]]}, {"site": "Cu", "mean": 0.68, "tensor": [[0.51, 0, 0], [0, 0.51, 0], [0, 0, 1.01]]}, {"site": "Fe", "mean": 3.71, "tensor": [[4.23, 0, 0], [0, 4.23, 0], [0, 0, 2.67]]}, {"site": "O1", "mean": -2.43, "tensor": [[-2.45, 0, 0], [0, -2.45, 0], [0, 0, -2.39]]}, {"site": "O2", "mean": -2.18, "tensor": [[-2.36, 0, 0], [0, -2.36, 0], [0, 0, -1.82]]}], "infrared_active_frequencies_cm-1": [68, 120, 205, 322, 337, 369, 565, 707], "permittivity_that_each_adds": [0.04, 0.18, 0.02, 0.12, 6.18, 0.12, 0.71, 0.01], "other_optical_frequencies_cm-1": [43, 231, 322, 352, 613, 672], "highest_polar_longitudinal_frequency_cm-1": 714}, "structure": {"cell": {"a": 3.042, "c": 11.935}, "sites": [["Ag", "1a", 0, 0, 0], ["Cu", "1d", "1/3", "2/3", 0.5], ["Fe", "2i", "2/3", "1/3", 0.2606], ["O", "2g", 0, 0, 0.1749], ["O", "2h", "1/3", "2/3", 0.347]], "relaxed_in": "r²SCAN+U (U = 2.5 eV on Fe)", "starting_structure": "a calculated one from the Open Quantum Materials Database"}, "ground_state": {"method": "r²SCAN+U", "program": "dft", "energy_above_hull_meV_per_atom": 59, "magnetic_order": "antiferromagnetic"}, "notes_on_the_results": {"notes": ["Of the 7.38 that the ions add to the mean permittivity, 6.18 comes from the vibration at 337 cm⁻¹ (kinetic energy 72% O and 27% Fe) and 0.71 from that at 565 cm⁻¹ (83% O). The lowest vibration that adds 0.1 or more is at 120 cm⁻¹ (64% Cu and 29% Fe), and adds 0.18. The polar vibrations' mean frequency, weighted by what each adds and taken over inverse squares, is 320 cm⁻¹. That leaves out those under 120 cm⁻¹, which together add only 0.04.", "The lowest optical vibration's kinetic energy is 66% Fe and 34% O, and the highest one's 87% O and 11% Cu.", "Where the gap without exact exchange is narrow or closed, as it is here, HSE06's electronic permittivity can be far off.", "For comparison, the crystal was relaxed again and calculated wholly in PBEsol, with a U of 3.5 eV on Fe. Its volume there is 1.0% smaller. Its gap on the k-mesh is then 0.81 eV. That gives a mean electronic permittivity of 9.65 and a static one of 18.0, with the lowest vibration at 43 cm⁻¹. That relaxation, and any run in PBEsol with phonons or Berry phases, count in this record's times, but not in its values.", "The remaining notes are on the crystal's structure and ground state.", "In its magnetic order, a distortion strains the crystal by up to 0.2%, which is averaged out in the structure that is given."]}, "run_times": {"this_property": ["r²SCAN+U finite-difference Γ-point phonons with their ground state (32 atoms, 72 k-points, spin-polarised): 56 min on 16 vCPUs (Intel Xeon).", "r²SCAN+U single point with Berry-phase polarisation, 37 runs (32 atoms, 192 k-points, spin-polarised): 55 s to 7.6 min each on 16 vCPUs, summing to 2.0 h.", "HSE06 single point (32 atoms, 24 k-points, spin-polarised): 2.4 min on 16 vCPUs (Intel Xeon).", "HSE06 DFPT permittivity and Born charges with their ground state (32 atoms, 24 k-points, spin-polarised): 2.0 h on 32 vCPUs (Intel Xeon).", "PBEsol+U single point (32 atoms, 28 k-points, spin-polarised): 76 s on 4 vCPUs (Intel Xeon).", "PBEsol+U single point, 2 runs (32 atoms, spin-polarised): 54 s (108 k-points) and 89 s (96 k-points) on 16 vCPUs (Intel Xeon).", "PBEsol+U relaxation (32 atoms, 60 k-points, spin-polarised, 5 steps): 48 s on 16 vCPUs (AMD EPYC).", "PBEsol+U single point with band energies, 2 runs (32 atoms, 108 k-points, spin-polarised): 45 s (bands at 18 k-points) and 3.8 min (bands at 99 k-points) on 16 vCPUs (Intel Xeon).", "PBEsol+U DFPT Γ-point phonons, permittivity and Born charges with their ground state (32 atoms, 90 k-points, further k-points of its own for the field's response, spin-polarised): 11 min on 16 vCPUs (AMD EPYC).", "Together these used 116 vCPU-hours."]}}